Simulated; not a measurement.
{"formula": "NiRh4Cu", "space_group": "P4/mmm", "property": "relaxed structure and formation energy", "method": {"name": "r²SCAN", "program": "dft", "known_error": "On magnetic metals in our tests, it missed measured formation enthalpies by 0.08 eV per atom and volumes by 2% on average. Its competing phases and elements may have used any of our builds. Put on one zero, their energies agreed within 0.13 meV per atom in nine of ten, but about one magnetic run in fifty ended in another state."}, "notes": ["A learned potential took the relaxation's first steps, and DFT finished it. No distortion of lower symmetry was looked for, except any that an order of spins or orbitals brings, so the crystal may be unstable against one.", "The hull is built from a list of measured and predicted phases of these elements, in the same method. Most of those were relaxed by a learned potential and then loosely by DFT, which in a few left the potential's cell as it was.", "In our tests the cohesive energies of 22 transition metals missed by 0.4 eV per atom on average, and a compound carries its elements' errors in proportion.", "The states at the Fermi level are averaged over about 0.1 eV.", "A label such as Rh1 counts that element's sites, in the structure's order.", "The formation energy is relative to ferromagnetic fcc Ni, fcc Rh and fcc Cu.", "Our list of phases has no other structure of this formula, so none was compared.", "r²SCAN can give a metal moments that are too large, or that the real one lacks, and can choose the wrong order."], "caution": "Some of these results are doubtful; see the notes after them.", "values": {"formation_energy_eV_per_atom": 0.064, "energy_above_hull_meV_per_atom": 64, "cohesive_energy_eV_per_atom": 4.99, "band_gap_eV": 0.0, "states_at_fermi_level_per_eV_per_atom": 1.3, "unenhanced_sommerfeld_coefficient_mJ_per_K2_per_mol_of_atoms": 3.07, "density_g_per_cm3": 11.36, "volume_Å3_per_atom": 13.0, "magnetic_order": "ferromagnetic", "kind_of_order_is_decided_in_this_method": false, "net_moment_μB_per_formula_unit": 2.74, "dimensions_of_bonding": 3, "is_polar": false, "nearest_neighbours_Å": {"Ni–Rh": 2.6, "Rh–Cu": 2.62}, "neighbours": {"Ni": "8 Rh at 2.60 Å and 4 Ni at 2.67 Å [cuboctahedron]", "Rh1": "4 Cu at 2.62 Å and 8 Rh (4 at 2.65 and 4 at 2.67 Å) [cuboctahedron]", "Rh2": "4 Ni at 2.60 Å and 8 Rh (4 at 2.65 and 4 at 2.67 Å) [cuboctahedron]", "Cu": "8 Rh at 2.62 Å and 4 Cu at 2.67 Å [cuboctahedron]"}, "lowest_mixture_of_other_formulas": [{"formula": "Rh", "share_of_atoms": 0.625}, {"formula": "Ni4Rh", "space_group": "I4/m", "share_of_atoms": 0.208, "formation_energy_eV_per_atom": -0.002, "structure_is_from": "Alexandria"}, {"formula": "Cu", "share_of_atoms": 0.167}], "energy_above_that_mixture_meV_per_atom": 64}, "structure": {"cell": {"a": 2.671, "c": 10.937}, "sites": [["Ni", "1a", 0, 0, 0], ["Rh", "2g", 0, 0, 0.3335], ["Rh", "2h", 0.5, 0.5, 0.1631], ["Cu", "1d", 0.5, 0.5, 0.5]], "relaxed_in": "r²SCAN", "before_relaxation": {"source": "a calculated one from the Alexandria database", "space_group": "P4/mmm", "cell": {"a": 2.711, "c": 10.966}, "sites": [["Ni", "1a", 0, 0, 0], ["Rh", "2g", 0, 0, 0.3323], ["Rh", "2h", 0.5, 0.5, 0.161], ["Cu", "1d", 0.5, 0.5, 0.5]]}}, "notes_on_the_results": {"notes": ["The magnetic order is undecided, since the lowest states are too close to rank with confidence."]}, "run_times": {"relaxation_and_ground_state": ["The learned potential PET-OMat, first guess at the structure, which DFT may not use (6 atoms): 8 s on 4 vCPUs (AMD EPYC).", "r²SCAN single point, 32 runs: from 7 s (6 atoms, 392 k-points, light settings) to 73 s (12 atoms, 200 k-points, spin-polarised, light settings) on 4 vCPUs (AMD EPYC), summing to 15 min.", "r²SCAN single point, 7 runs (spin-polarised): from 12 s (12 atoms, 200 k-points, light settings) to 26 s (24 atoms, 128 k-points, light settings) on 16 vCPUs (AMD EPYC), summing to 2.1 min.", "r²SCAN relaxation, 6 runs (spin-polarised): from 10 s (6 atoms, 484 k-points, 5 steps) to 2.7 min (24 atoms, 400 k-points, 4 steps) on 16 vCPUs (AMD EPYC), summing to 9.3 min.", "r²SCAN single point with band energies (6 atoms, 1,600 k-points, bands at 255 k-points, spin-polarised): 18 s on 16 vCPUs (AMD EPYC).", "Together these used 4.1 vCPU-hours."]}}